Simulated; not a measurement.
{"material": "amorphous SiO₂/largely crystalline HfO₂ with an oxide layer of 75% Ta and 25% Zr", "family": "dipole layers between amorphous silica and largely crystalline hafnia", "design": {"dopant": "Zr", "codopant": "Ta", "share": 75}, "added_cations_1e14_per_cm2": {"Ta": 5.44, "Zr": 1.81}, "method": "Learned potentials made this structure. NEP89 quenched the two films, and PET-MAD relaxed them, and then, with every mass set to 25 u, melted the middle of the stack at 5000 K, held it at 3200 K for 4.5 ps, cooled it to 1400 K in 9 ps and then to 100 K, and relaxed it. r²SCAN at 500 eV (PAW, Γ point, dipole correction) then relaxed it for up to 12 steps, towards 0.12 eV/Å. Atoms tagged 0 stayed where the potentials put them, and those tagged 2 moved as one body. The undoped stacks' and crystalline oxides' values were calculated beforehand in the DFT code, with the same PAW files. A threshold shift is the vacuum step of a blank, which is the same stack with a layer of HfO₂, less this stack's.", "check_against_measurements": "This method missed its check: for six elements, differences between mean shifts were 0.32 V off, where 0.25 was allowed and predicting no change gives 0.44. That supports a large change's direction, and not its size. The other quantities are unchecked. No measured shift was compared for Zr.", "limits": "There is no silicon channel, gate metal or fixed charge, and the layer was put at the interface by hand. The potentials have no explicit long-range electrostatics. PET-MAD's energies favour large dipoles more than r²SCAN's do, so it probably exaggerates differences between layers. The slab's free faces can set its gap. The melt's height is fixed by an assumed volume for each oxide, which the added thickness mostly repeats.", "note": "This is one small glass. Its step scatters from glass to glass by 0.6 to 1.2 V, depending on the layer, so only the mean of many is a prediction. A state's shares are as the DFT code divides it among the atoms, and another division would give other shares.", "zero_of_the_shifts": "The blank only adds HfO₂ to HfO₂, which should shift nothing, yet its vacuum step lies 0.26 ± 0.05 V from that of the stack with no layer, for an unknown cause. So the zero of these shifts is unsure by about that much, and those from the blank were mostly more negative than the measured ones. This layer's mean shift is negative from the blank and positive from the stack with no layer, so the calculation doesn't show which way it moves a threshold.", "threshold_shift_of_all_cells_V": {"mean": -0.092, "standard_error": 0.071, "cells": 126, "mean_from_the_stack_with_no_layer": 0.18}, "r2SCAN": {"vacuum_step_hafnia_less_silica_eV": -2.543, "slab_gap_eV": 3.49, "highest_filled_state_shares": {"O": 0.96, "Si": 0.02, "Hf": 0.0, "Ta": 0.0, "Zr": 0.01}, "lowest_empty_state_shares": {"O": 0.36, "Si": 0.01, "Hf": 0.24, "Ta": 0.39, "Zr": 0.0}, "threshold_shift_V": 1.019, "largest_force_left_eV_per_angstrom": 0.502, "dopants": {"Ta": {"effective_coordination_number": 4.92, "oxygen_bond_angstrom": 1.931, "share_of_its_oxygens_on_Si": 0.35, "share_of_its_oxygens_on_Hf": 0.42}, "Zr": {"effective_coordination_number": 4.82, "oxygen_bond_angstrom": 2.073, "share_of_its_oxygens_on_Si": 0.44, "share_of_its_oxygens_on_Hf": 0.33}}, "Si_O_Si_bridges": 40, "oxygens_on_one_Si": 16, "O_O_bonds": 0}, "structure_from_the_learned_potentials": {"cell_angstrom": [10.5, 10.5, 30.0], "elements": "O Si Si O O O Si O O O O Si O Si Si O Si Si O O O Si Si O O O O O O O O O Si O O O Si Si O O O Si O O O O Si O Si O Si O O O O Si O O Si Si O O Si Si O O Si O Si O O O Hf O O Hf O O Hf O O O Hf Hf Hf O O Hf O O Hf O O Hf O O O Hf O O O O O O Hf Hf O O O O O O O O O O O Hf Hf O O O O O O Hf Hf O O Hf O O Hf Hf Hf O O O O Hf O Hf Hf Hf O O O O O O Ta O O O O Ta Ta O O Ta Zr O Ta O O O O O Ta O Zr", "tags": "110111100111101011111011101101111001010000000011000001100111110010010000122122112221122122111222111111122111211212221221112122122211222221111221111111111111111111111111111", "positions_angstrom": [[1.714, 2.713, 9.781], [1.559, 8.088, 9.7], [0.545, 3.571, 9.054], [1.126, 6.736, 11.503], [10.422, 4.507, 10.214], [8.764, 8.956, 16.399], [5.755, 2.774, 11.142], [4.433, 6.752, 5.467], [5.133, 9.379, 5.963], [3.56, 0.897, 9.643], [4.863, 5.555, 9.698], [7.442, 4.188, 13.173], [6.083, 8.049, 12.625], [8.955, 9.348, 7.103], [6.795, 1.134, 17.207], [5.259, 4.156, 5.523], [9.269, 9.131, 12.474], [4.736, 8.758, 12.065], [4.47, 0.001, 15.682], [6.391, 3.072, 12.607], [10.128, 5.172, 15.843], [8.358, 6.497, 8.357], [3.865, 0.447, 14.223], [0.201, 5.074, 13.022], [4.101, 2.969, 11.141], [4.256, 7.725, 7.904], [8.722, 6.515, 9.895], [9.234, 7.531, 12.454], [6.817, 6.023, 8.281], [3.717, 7.534, 12.604], [2.217, 9.17, 10.766], [4.224, 2.023, 13.99], [5.037, 0.24, 9.701], [9.848, 2.943, 8.079], [9.446, 10.3, 8.317], [0.317, 9.729, 12.614], [4.066, 5.213, 5.901], [2.884, 1.995, 10.61], [5.896, 3.523, 7.933], [5.955, 1.586, 6.008], [10.474, 4.151, 5.79], [6.244, 3.152, 6.387], [1.408, 8.662, 8.14], [2.59, 8.597, 5.9], [10.284, 9.016, 6.178], [8.441, 7.936, 7.677], [7.765, 9.508, 15.212], [0.333, 0.434, 10.313], [6.064, 0.06, 6.621], [7.864, 3.404, 6.201], [1.165, 8.214, 6.607], [2.559, 4.74, 5.453], [1.379, 4.453, 7.956], [8.649, 9.757, 11.064], [2.219, 1.148, 11.872], [1.242, 4.994, 6.405], [0.971, 6.608, 6.436], [2.517, 6.767, 9.477], [1.306, 10.35, 11.477], [9.745, 9.836, 9.84], [5.99, 1.272, 10.555], [6.603, 3.847, 10.254], [9.262, 3.897, 6.865], [3.867, 6.323, 8.694], [4.366, 10.073, 12.982], [5.434, 0.229, 8.121], [4.122, 8.143, 6.306], [10.439, 8.348, 9.976], [6.134, 4.733, 8.994], [9.126, 5.378, 7.507], [7.634, 10.082, 6.464], [3.843, 5.244, 7.5], [2.072, 1.453, 20.016], [5.624, 7.562, 22.73], [5.622, 10.285, 22.537], [8.926, 8.698, 20.748], [9.123, 7.561, 22.729], [7.375, 5.076, 24.491], [2.444, 6.919, 16.788], [1.69, 5.033, 17.784], [9.126, 10.285, 22.537], [0.372, 2.635, 24.541], [9.123, 3.783, 24.118], [9.041, 5.475, 20.016], [9.045, 1.698, 19.789], [3.872, 5.076, 24.492], [9.121, 2.311, 22.729], [5.131, 8.814, 16.777], [3.872, 7.884, 24.544], [7.373, 2.634, 24.547], [5.612, 7.29, 20.139], [1.824, 6.744, 14.906], [8.083, 1.629, 18.054], [9.124, 9.032, 24.12], [0.374, 7.884, 24.543], [0.374, 10.326, 24.494], [9.198, 7.573, 19.044], [2.314, 5.306, 19.983], [7.565, 6.605, 20.905], [2.886, 2.282, 16.273], [8.115, 3.654, 20.33], [5.99, 10.436, 18.094], [0.428, 5.349, 20.52], [0.372, 5.076, 24.492], [2.124, 3.782, 24.118], [4.17, 2.91, 17.853], [3.741, 6.482, 20.966], [7.338, 1.17, 20.897], [7.373, 10.325, 24.494], [5.448, 2.302, 19.462], [0.639, 10.419, 17.092], [9.125, 5.036, 22.534], [2.388, 7.113, 19.017], [2.124, 10.284, 22.537], [5.624, 5.036, 22.536], [5.624, 2.311, 22.731], [0.641, 7.725, 17.128], [5.624, 3.782, 24.118], [7.373, 6.447, 23.018], [2.947, 3.448, 19.587], [0.159, 2.706, 15.983], [0.35, 8.06, 21.074], [2.124, 2.31, 22.729], [8.284, 4.964, 12.054], [3.873, 2.635, 24.544], [3.873, 1.196, 23.02], [6.14, 3.651, 20.673], [7.374, 7.884, 24.546], [2.122, 5.036, 22.535], [2.123, 9.032, 24.119], [0.265, 1.421, 20.958], [3.825, 1.055, 20.964], [0.372, 6.446, 23.017], [5.624, 9.032, 24.12], [0.372, 1.196, 23.019], [2.123, 7.562, 22.727], [3.873, 10.326, 24.495], [9.378, 10.129, 19.375], [3.182, 1.104, 18.271], [2.28, 8.493, 20.546], [0.302, 2.556, 18.765], [7.372, 1.196, 23.02], [3.873, 6.447, 23.018], [5.585, 0.123, 20.212], [6.682, 5.285, 14.096], [6.897, 8.998, 20.472], [4.328, 8.971, 20.347], [4.015, 5.138, 13.702], [4.98, 9.319, 10.539], [9.178, 4.758, 18.198], [9.975, 8.942, 17.777], [8.575, 3.38, 14.054], [5.775, 2.324, 16.849], [8.46, 9.669, 13.789], [6.521, 8.442, 15.278], [9.783, 5.97, 11.385], [3.579, 3.596, 14.84], [5.599, 5.162, 19.673], [1.85, 3.856, 14.259], [0.171, 3.938, 17.454], [5.409, 6.789, 14.03], [1.687, 10.04, 19.607], [10.304, 3.954, 14.532], [3.033, 8.986, 17.094], [2.285, 0.249, 14.676], [4.053, 4.467, 16.466], [5.596, 7.614, 18.253], [7.258, 0.423, 15.807], [2.404, 0.284, 16.606], [4.321, 7.218, 15.773], [2.151, 6.105, 13.112]]}, "structure_after_r2SCAN": {"cell_angstrom": [10.5, 10.5, 30.0], "elements": "O Si Si O O O Si O O O O Si O Si Si O Si Si O O O Si Si O O O O O O O O O Si O O O Si Si O O O Si O O O O Si O Si O Si O O O O Si O O Si Si O O Si Si O O Si O Si O O O Hf O O Hf O O Hf O O O Hf Hf Hf O O Hf O O Hf O O Hf O O O Hf O O O O O O Hf Hf O O O O O O O O O O O Hf Hf O O O O O O Hf Hf O O Hf O O Hf Hf Hf O O O O Hf O Hf Hf Hf O O O O O O Ta O O O O Ta Ta O O Ta Zr O Ta O O O O O Ta O Zr", "tags": "110111100111101011111011101101111001010000000011000001100111110010010000122122112221122122111222111111122111211212221221112122122211222221111221111111111111111111111111111", "positions_angstrom": [[1.73, 2.733, 9.8], [1.581, 8.082, 9.686], [0.545, 3.571, 9.054], [1.152, 6.727, 11.495], [10.432, 4.498, 10.221], [8.989, 8.734, 16.16], [5.798, 2.748, 11.112], [4.433, 6.752, 5.467], [5.133, 9.379, 5.963], [3.574, 0.895, 9.621], [4.866, 5.558, 9.702], [7.539, 4.079, 13.151], [6.157, 7.932, 12.489], [8.955, 9.348, 7.103], [6.907, 1.002, 17.15], [5.259, 4.156, 5.523], [9.336, 9.127, 12.412], [4.812, 8.702, 12.006], [4.623, -0.04, 15.644], [6.488, 2.986, 12.561], [10.285, 4.988, 15.769], [8.358, 6.497, 8.357], [4.027, 0.416, 14.175], [0.292, 5.035, 13.005], [4.147, 2.96, 11.12], [4.256, 7.725, 7.904], [8.75, 6.518, 9.894], [9.277, 7.528, 12.451], [6.817, 6.023, 8.281], [3.766, 7.508, 12.552], [2.266, 9.156, 10.74], [4.394, 1.984, 13.947], [5.047, 0.227, 9.686], [9.848, 2.943, 8.079], [9.446, 10.3, 8.317], [0.379, 9.722, 12.578], [4.066, 5.213, 5.901], [2.918, 2.0, 10.587], [5.896, 3.523, 7.933], [5.955, 1.586, 6.008], [10.474, 4.151, 5.79], [6.244, 3.152, 6.387], [1.408, 8.662, 8.14], [2.59, 8.597, 5.9], [10.284, 9.016, 6.178], [8.441, 7.936, 7.677], [7.907, 9.385, 15.109], [0.391, 0.431, 10.284], [6.064, 0.06, 6.621], [7.864, 3.404, 6.201], [1.165, 8.214, 6.607], [2.559, 4.74, 5.453], [1.379, 4.453, 7.956], [8.692, 9.766, 11.03], [2.286, 1.129, 11.853], [1.242, 4.994, 6.405], [0.971, 6.608, 6.436], [2.514, 6.749, 9.467], [1.368, 10.341, 11.442], [9.79, 9.842, 9.819], [6.014, 1.245, 10.534], [6.627, 3.854, 10.248], [9.262, 3.897, 6.865], [3.867, 6.323, 8.694], [4.517, 10.011, 12.959], [5.434, 0.229, 8.121], [4.122, 8.143, 6.306], [10.469, 8.352, 9.983], [6.134, 4.733, 8.994], [9.126, 5.378, 7.507], [7.634, 10.082, 6.464], [3.843, 5.244, 7.5], [2.221, 1.305, 19.875], [5.752, 7.11, 22.545], [5.751, 9.833, 22.352], [9.083, 8.76, 20.496], [9.251, 7.109, 22.544], [7.503, 4.623, 24.306], [2.726, 6.674, 16.71], [1.827, 4.825, 17.795], [9.254, 9.833, 22.352], [0.501, 2.182, 24.356], [9.252, 3.33, 23.933], [9.184, 5.355, 19.862], [9.196, 1.56, 19.63], [4.001, 4.624, 24.306], [9.25, 1.859, 22.544], [5.287, 8.707, 16.608], [4.001, 7.432, 24.358], [7.501, 2.182, 24.362], [5.667, 6.98, 19.891], [1.985, 6.53, 14.9], [8.213, 1.522, 17.929], [9.253, 8.579, 23.935], [0.502, 7.432, 24.358], [0.502, 9.874, 24.309], [9.311, 7.325, 18.999], [2.407, 5.12, 19.933], [7.35, 5.838, 20.66], [3.048, 2.296, 16.24], [8.262, 3.373, 20.136], [6.146, 10.256, 18.018], [0.533, 5.412, 20.605], [0.5, 4.624, 24.306], [2.252, 3.329, 23.933], [4.382, 2.965, 17.859], [4.03, 5.963, 20.814], [7.635, 0.594, 20.705], [7.501, 9.872, 24.309], [5.624, 2.027, 19.523], [0.807, 10.18, 16.88], [9.253, 4.583, 22.349], [2.58, 6.923, 19.006], [2.252, 9.832, 22.352], [5.752, 4.584, 22.35], [5.752, 1.859, 22.546], [0.875, 7.46, 17.097], [5.752, 3.33, 23.933], [7.501, 5.995, 22.833], [3.027, 3.238, 19.6], [0.31, 2.53, 15.87], [0.454, 8.185, 20.941], [2.252, 1.858, 22.544], [8.343, 4.931, 12.059], [4.002, 2.183, 24.359], [4.001, 0.743, 22.834], [6.28, 3.632, 20.41], [7.502, 7.431, 24.36], [2.251, 4.583, 22.35], [2.252, 8.579, 23.934], [0.398, 1.042, 20.789], [3.924, 0.649, 20.796], [0.501, 5.994, 22.832], [5.752, 8.58, 23.935], [0.5, 0.744, 22.833], [2.251, 7.11, 22.542], [4.002, 9.873, 24.31], [9.527, 9.959, 19.023], [3.368, 1.058, 18.156], [2.342, 8.459, 20.39], [0.452, 2.403, 18.695], [7.501, 0.744, 22.835], [4.001, 5.995, 22.832], [5.741, -0.186, 20.097], [6.768, 5.132, 14.113], [7.033, 8.516, 20.301], [4.47, 8.643, 20.221], [4.105, 5.075, 13.598], [5.008, 9.294, 10.492], [9.342, 4.563, 18.112], [10.188, 8.724, 17.557], [8.694, 3.249, 13.976], [5.895, 2.22, 16.844], [8.521, 9.715, 13.688], [6.677, 8.314, 15.142], [9.809, 5.963, 11.376], [3.669, 3.528, 14.786], [5.419, 4.651, 19.002], [1.968, 3.681, 14.103], [0.33, 3.758, 17.327], [5.532, 6.663, 13.901], [1.867, 9.896, 19.283], [10.441, 3.799, 14.416], [3.215, 8.839, 16.977], [2.457, 0.227, 14.634], [4.06, 4.549, 16.399], [5.637, 7.402, 18.032], [7.367, 0.251, 15.78], [2.6, 0.164, 16.558], [4.465, 7.157, 15.583], [2.25, 6.052, 13.03]]}, "run_times": ["melt and quench of 2 cells with the learned potential PET-MAD, 64 runs (171 atoms): 2,105 to 7,622 s each on 4 vCPUs (AMD EPYC, Intel Xeon).", "r²SCAN relaxation, 127 runs (171 atoms): 131 to 678 s each on 16 vCPUs (AMD EPYC, Intel Xeon).", "HSE06 single point, 4 runs (171 atoms): 549 to 724 s each on 16 vCPUs (AMD EPYC)."]}